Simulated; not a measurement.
{"formula": "Sc2NiPt", "space_group": "P4/mmm", "property": "optical response and colour of a metal", "method": {"name": "r²SCAN", "program": "dft", "known_error": "In our tests on 21 metals, its reflectance near 633 nm missed the measured one by 4 percentage points in the median, but by 19 to 28 in copper, TiN and AuAl₂, and in an earlier test by 38 in VN."}, "notes": ["The spectrum is that of independent particles, without local fields or spin–orbit coupling. The free electrons' damping isn't calculated, but taken as 0.1 eV. The transitions between bands are smeared by 0.1 eV, and their lifetimes, which would smooth peaks and dips, are left out.", "A reflectance is a flat surface's at normal incidence, and the colour is that of its mirror reflection in daylight. They and ε are means over polarisations. The film is free-standing and has that mean ε, and the sunlight is AM1.5G. The sphere is far smaller than the wavelength, and a value for a range is a mean over photon energy. The dip is the lowest clear local minimum from 390 to 750 nm, and its place is only rough.", "The lowest plasmon is taken as the first energy at which ε₁ rises through zero with an ε₂ under 2, or under 5 if that zero is sharp. The strongest peak of energy loss can lie far higher. Over 8 eV ε₁ often grazes zero, so the plasmon can be many eV wide, and another zero could have counted. Its energy hasn't been tested against measurement."], "caution": "The crystal's structure or ground state is in some doubt; see the notes after the results.", "values": {"unscreened_plasma_energy_of_free_electrons_eV": 6.63, "least_unscreened_plasma_energy_over_polarisations_eV": 6.46, "polarisation_of_plasmon_and_onset": "none, as they are those of the mean ε", "lowest_plasmon_eV": 12.81, "interband_onset_eV": null, "reflectance_percent": {"450 nm": 31, "550 nm": 39, "633 nm": 51, "650 nm": 53}, "permittivity_at_633_nm": {"ε1": -3.8, "ε2": 7.4}, "dip_in_reflectance": {"wavelength_nm": 420, "reflectance_percent": 30}, "interband_ε2": {"0.5 eV": 20, "0.75 eV": 14, "1 eV": 15, "1.25 eV": 7.9, "1.5 eV": 7.5, "2 eV": 6.7, "3 eV": 6.7, "5 eV": 12}, "plasmonic_quality_−ε1/ε2_at_633_nm": 0.51, "colour_CIELAB": {"L*": 70, "a*": 6, "b*": 12, "C*": 13}, "sunlight_absorbed_by_an_opaque_piece_percent": 38, "daylight_through_a_10_nm_film_percent": 50, "width_of_hyperbolic_range_eV": 0.0, "absorption_of_a_small_sphere_in_water_um2_per_um3": {"400 to 700 nm": 26, "700 to 1350 nm": 7.1}, "mean_interband_ε2_from_800_to_2500_nm": 12}, "structure": {"cell": {"a": 3.226, "c": 6.411}, "sites": [["Sc", "2g", 0, 0, 0.241], ["Ni", "1c", 0.5, 0.5, 0], ["Pt", "1d", 0.5, 0.5, 0.5]], "relaxed_in": "r²SCAN", "starting_structure": "a calculated one from the Open Quantum Materials Database"}, "ground_state": {"method": "r²SCAN", "program": "dft", "energy_above_hull_meV_per_atom": 17, "magnetic_order": "none"}, "notes_on_the_results": {"notes": ["The free electrons' plasma energy is 6.63 eV (6.7 across c and 6.5 along c). The mean ε₁ first rises through zero at 2.36 eV, but with an ε₂ of 7.0 that is too damped to count as a plasmon. The lowest zero that is sharp, or has little loss, is the plasmon at 12.81 eV.", "Up to 8 eV, the mean ε₂ of the transitions between bands has a local peak of 13 at 5.3 eV. It is already over 1 at 0.3 eV, the lowest energy that is looked at, so no onset is given. A clear window, in which it stays under 1 just above the plasmon, is looked for only where the plasmon lies under 5 eV.", "At 633 nm, depending on the polarisation, it reflects 53% across c and 46% along c, a contrast of 8 points by the unrounded values.", "Between 0.5 and 5 eV, a small sphere of it in water absorbs with its most prominent peak at 2.08 eV, where its cross-section for each volume is 30 μm² per μm³ and ε is −3.1 + 7.4i for the polarisation that absorbs most. By 5 eV that cross-section has risen further, to 39. The sphere's plasmon needs ε₁ near −3.5 and a small ε₂.", "From 2.13 eV to 2.46 eV, ε₁ is negative for one polarisation and positive for another, and that is the widest of several such stretches. But to count as hyperbolic it has to be larger in size than ε₂ in both, and no such range is 0.05 eV wide. Within that stretch it comes nearest at 2.29 eV, where ε is −1.3 + 7.0i across c and 1.4 + 7.5i along c.", "The remaining notes are on the crystal's structure and ground state.", "Another structure of this formula, one from the Materials Project in space group Fm-3m, lies 17 meV per atom below the crystal."]}, "run_times": {"this_property": ["r²SCAN single point with independent-particle optics (4 atoms, 968 k-points, 484-point k-mesh for the optics, 73 bands, k·p interpolation between the k-points): 45 s on 4 vCPUs (Intel Xeon)."]}}